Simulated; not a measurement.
{"formula": "Pd6Pt3Zn", "space_group": "P2_1/m", "property": "Bader charges", "method": {"name": "r²SCAN, with Bader's analysis of the density", "program": "our DFT code", "known_error": "In our tests on over 100 crystals, our DFT code's and VASP's mean charges of an element differed by 0.01 e in the median, and by about 0.3 e at most, in perchlorates, where our DFT code's match a calculation with all the electrons."}, "notes": ["Sites are numbered by element in the order of the structure's list, and are given only where an element's atoms differ by 0.05 e or more.", "A Bader charge is not an oxidation state: in a salt it's usually smaller, and in an alloy it also counts how the atoms share the space.", "Our own script averages the atoms' charges, and gives any maximum of the density on a bond between two like atoms of a non-metal or metalloid to those atoms.", "Electrons between the atoms, as in an electride, count as an atom's unless the density has a maximum there.", "The values leave out spin–orbit coupling."], "structure": {"cell": {"a": 8.65, "b": 3.924, "c": 8.731, "beta": 91.03}, "sites": [["Pd", "2e", 0.0475, 0.25, 0.3948], ["Pd", "2e", 0.1515, 0.25, 0.6965], ["Pd", "2e", 0.2347, 0.25, 0.997], ["Pd", "2e", 0.4485, 0.25, 0.5991], ["Pd", "2e", 0.6548, 0.25, 0.199], ["Pd", "2e", 0.8629, 0.25, 0.814], ["Pt", "2e", 0.3477, 0.25, 0.2955], ["Pt", "2e", 0.5505, 0.25, 0.9003], ["Pt", "2e", 0.7507, 0.25, 0.5076], ["Zn", "2e", 0.9454, 0.25, 0.1083]], "relaxed_in": "r²SCAN", "starting_structure": "a calculated one from the Alexandria database"}, "values": {"mean_charges_e": {"Pd": -0.01, "Pt": -0.16, "Zn": 0.56}, "charges_of_unlike_sites_e": {"Pd1": 0.01, "Pd2": -0.06, "Pd3": -0.09, "Pd4": 0.11, "Pd5": 0.03, "Pd6": -0.1}, "mean_basin_volumes_Å3": {"Pd": 14.6, "Pt": 16.5, "Zn": 10.9}}, "ground_state": {"method": "r²SCAN", "program": "our DFT code", "energy_above_hull_meV_per_atom": 14, "magnetic_order": "none"}, "run_times": {"this_property": ["Our DFT code, r²SCAN single point with Bader charges (20 atoms, 288 k-points): 84 s on 16 vCPUs (Intel Xeon)."]}}